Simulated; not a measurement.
{"formula": "C13H8BrI2NO", "space_group": "P-1", "property": "relaxed structure and formation energy", "method": {"name": "r²SCAN+rVV10", "program": "dft", "known_error": "On molecular and organic crystals with hydrogen in our tests, none with a Hubbard U, it put 14 formation energies 0.1 eV per atom below their measured enthalpies, and made volumes 5% too small, on average. Its competing phases and elements may have used any of our builds. Put on one zero, their energies agreed within 0.13 meV per atom in nine of ten, but about one magnetic run in fifty ended in another state."}, "notes": ["The values with spin–orbit coupling rest on a further run, with no atom moved. All the others leave it out.", "The hull is built from a list of measured and predicted phases of these elements, in the same method. Most of those were relaxed by a learned potential and then loosely by DFT, which in a few left the potential's cell as it was.", "The formation energy leaves out zero-point energy, which matters with so much hydrogen.", "The cohesive energy is relative to free atoms, and not to free molecules.", "An organic compound can lie far above the hull and still keep, since its bonds change only over high barriers.", "The groups are judged by their atoms' distances, and leave out bonds to metals.", "A label such as C1 counts that element's sites, in the structure's order.", "Our list of phases has no other structure of this formula, so none was compared.", "In a crystal of molecules, the gap in r²SCAN+rVV10 was typically 35 to 45% narrower than by G₀W₀ in our tests."], "values": {"formation_energy_eV_per_atom": 0.012, "energy_above_hull_meV_per_atom": 302, "cohesive_energy_eV_per_atom": 5.02, "band_gap_eV": 2.08, "gap_is_direct": false, "least_direct_gap_eV": 2.12, "density_g_per_cm3": 2.56, "volume_Å3_per_atom": 13.19, "magnetic_order": "none", "formation_energy_with_spin_orbit_eV_per_atom": 0.013, "band_gap_with_spin_orbit_eV": 2.06, "least_direct_gap_with_spin_orbit_eV": 2.09, "covalent_groups_of_non_metals_per_formula_unit": {"C13H8BrI2NO": 1}, "dimensions_of_bonding": 0, "is_polar": false, "nearest_neighbours_Å": {"H–O": 1.03, "C–H": 1.08, "C–N": 1.29, "C–O": 1.33, "C–C": 1.38, "C–Br": 1.9, "C–I": 2.09}, "neighbours": {"C1, C2, C4, C6, C12 and C13": "1 H at 1.08 Å and 2 C at 1.38 to 1.40 Å (C–C–C 119 to 121°)", "C3": "1 N at 1.40 Å and 2 C at 1.40 Å", "C5": "2 C at 1.39 Å (121° apart) and 1 Br at 1.90 Å", "C7": "1 H at 1.09 Å, 1 N at 1.29 Å and 1 C at 1.44 Å (N–C–C 121°)", "C8": "1 O at 1.33 Å and 2 C at 1.40 and 1.42 Å", "C9": "3 C (1 at 1.40, 1 at 1.42 and 1 at 1.44 Å)", "C10 and C11": "2 C at 1.38 to 1.40 Å (121° apart) and 1 I at 2.09 to 2.10 Å", "H1, H2, H3, H5, H6, H7 and H8": "1 C at 1.08 to 1.09 Å", "H4": "1 O at 1.03 Å, facing 1 N at 1.59 Å (O–H···N 151°)", "O": "1 H at 1.03 Å and 1 C at 1.33 Å", "N": "2 C at 1.29 and 1.40 Å (123° apart)", "I1 and I2": "1 C at 2.09 to 2.10 Å", "Br": "1 C at 1.90 Å"}, "lowest_mixture_of_other_formulas": [{"formula": "C", "share_of_atoms": 0.484}, {"formula": "NH4Br", "space_group": "P-43m", "share_of_atoms": 0.154, "formation_energy_eV_per_atom": -0.6, "structure_is_from": "the Materials Project"}, {"formula": "(H3O)Br·2H2O", "space_group": "Cc", "share_of_atoms": 0.141, "formation_energy_eV_per_atom": -0.978, "structure_is_from": "the Materials Project"}, {"formula": "NH4I3", "space_group": "Pnma", "share_of_atoms": 0.103, "formation_energy_eV_per_atom": -0.387, "structure_is_from": "the Materials Project"}, {"formula": "CH4", "space_group": "I-43m", "share_of_atoms": 0.08, "formation_energy_eV_per_atom": -0.258, "structure_is_from": "the Materials Project"}, {"formula": "I2", "share_of_atoms": 0.038}], "energy_above_that_mixture_meV_per_atom": 302}, "structure": {"cell": {"a": 7.764, "b": 8.848, "c": 11.212, "alpha": 90.6, "beta": 101.97, "gamma": 113.77}, "sites": [["C", "2i", 0.0055, 0.0928, 0.167], ["C", "2i", 0.0392, 0.3213, 0.3515], ["C", "2i", 0.0665, 0.8481, 0.6427], ["C", "2i", 0.0817, 0.9619, 0.7364], ["C", "2i", 0.107, 0.2621, 0.1629], ["C", "2i", 0.1251, 0.3779, 0.2544], ["C", "2i", 0.2655, 0.041, 0.531], ["C", "2i", 0.3191, 0.9495, 0.3372], ["C", "2i", 0.3506, 0.0786, 0.4265], ["C", "2i", 0.4089, 0.9918, 0.2387], ["C", "2i", 0.4524, 0.7193, 0.6865], ["C", "2i", 0.466, 0.2437, 0.4136], ["C", "2i", 0.4786, 0.8444, 0.7742], ["H", "2i", -0.0062, 0.003, 0.0961], ["H", "2i", 0.0515, 0.4093, 0.4242], ["H", "2i", 0.1608, 0.0944, 0.7354], ["H", "2i", 0.1604, 0.7943, 0.4254], ["H", "2i", 0.2025, 0.5097, 0.2502], ["H", "2i", 0.3047, 0.1457, 0.5992], ["H", "2i", 0.4115, 0.8151, 0.8514], ["H", "2i", 0.4877, 0.3402, 0.4829], ["O", "2i", 0.2088, 0.7924, 0.3471], ["N", "2i", 0.1503, 0.8909, 0.5421], ["I", "2i", 0.287, 0.4719, 0.7095], ["I", "2i", 0.3705, 0.7991, 0.1123], ["Br", "2i", 0.2218, 0.335, 0.0279]], "relaxed_in": "r²SCAN+rVV10", "before_relaxation": {"source": "a measured one from the Crystallography Open Database", "space_group": "P-1", "cell": {"a": 7.987, "b": 8.981, "c": 11.391, "alpha": 91.09, "beta": 99.87, "gamma": 114.57}, "sites": [["C", "2i", 0.0088, 0.0959, 0.1677], ["C", "2i", 0.0382, 0.3192, 0.3473], ["C", "2i", 0.066, 0.8466, 0.6464], ["C", "2i", 0.0782, 0.9581, 0.7364], ["C", "2i", 0.1053, 0.26, 0.1614], ["C", "2i", 0.1227, 0.3738, 0.2503], ["C", "2i", 0.26, 0.036, 0.5313], ["C", "2i", 0.3205, 0.9496, 0.3396], ["C", "2i", 0.3487, 0.0748, 0.4271], ["C", "2i", 0.4082, 0.9926, 0.2417], ["C", "2i", 0.4578, 0.7227, 0.6854], ["C", "2i", 0.4621, 0.2389, 0.4135], ["C", "2i", 0.4815, 0.845, 0.7713], ["H", "2i", 0.0014, 0.0204, 0.1078], ["H", "2i", 0.0516, 0.3952, 0.409], ["H", "2i", 0.1453, 0.0703, 0.7325], ["H", "2i", 0.1635, 0.7839, 0.4071], ["H", "2i", 0.1902, 0.4857, 0.2455], ["H", "2i", 0.2836, 0.1202, 0.5894], ["H", "2i", 0.4236, 0.818, 0.8371], ["H", "2i", 0.483, 0.322, 0.4718], ["O", "2i", 0.2124, 0.7911, 0.3485], ["N", "2i", 0.1508, 0.8888, 0.544], ["I", "2i", 0.2923, 0.4762, 0.7073], ["I", "2i", 0.373, 0.8045, 0.1153], ["Br", "2i", 0.2234, 0.3337, 0.0283]]}}, "measured": ["Measured at 298 K: a = 7.987 Å, b = 8.981 Å, c = 11.391 Å, α = 91.09°, β = 99.87° and γ = 114.57° (Ji et al., Acta Crystallographica E, 2012; COD 2233966). The relaxed volume is 5.8% smaller. In the measured cell, the relaxed fractional coordinates put every atom but H within 0.06 Å of its measured place, and every H within 0.24 Å. A measured place of H is often rough, above all where it was found with X-rays, which hardly see H and put it too near the atom that it is bonded to."], "notes_on_the_results": {"notes": ["DFT reaches this structure both by itself and after a learned potential has taken the relaxation's first steps. No distortion of lower symmetry was looked for, except any that an order of spins or orbitals brings, so the crystal may be unstable against one.", "Its volume ends 6% smaller than in the measured structure from which it began. The calculation leaves out thermal and zero-point expansion.", "The strongest bonds, judged by their lengths, form separate C₁₃H₈ONI₂Br groups, and the shortest contact between those is H–H at 2.18 Å. Between atoms other than H it is C–C at 3.22 Å.", "The formation energy is relative to graphite, H₂ molecules, O₂ molecules, N₂ molecules, solid I₂ and solid Br₂.", "No moments survive from a start with parallel spins.", "The band gap is indirect, from the zone-boundary point k = (0, 0.5, −0.5) to Γ. The least direct gap lies at the zone-boundary point k = (0, 0.5, 0). Here k is in the reciprocal axes of the conventional cell."]}, "run_times": {"relaxation_and_ground_state": ["The learned potential PET-MAD, first guess at the structure, which DFT may not use (52 atoms): 30 s on 4 vCPUs (AMD EPYC).", "r²SCAN+rVV10 single point, 3 runs (52 atoms): from 10 s (12 k-points) to 53 s (18 k-points, spin-polarised) on 16 vCPUs (Intel Xeon), summing to 1.7 min.", "r²SCAN+rVV10 relaxation, 4 runs (52 atoms): from 20 s (12 k-points, 10 steps) to 1.7 min (18 k-points, 16 steps) on 16 vCPUs, summing to 3.1 min.", "r²SCAN+rVV10 single point with band energies, 2 runs (52 atoms, 18 k-points): 22 s (bands at 23 k-points) and 31 s (bands at 65 k-points) on 16 vCPUs (Intel Xeon).", "r²SCAN+rVV10+SOC single point with band energies (52 atoms, 12 k-points, bands at 13 k-points): 32 s on 16 vCPUs (Intel Xeon).", "Together these used 1.7 vCPU-hours."]}}